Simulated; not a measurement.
{"formula": "CoPtCu", "space_group": "P4/nmm", "property": "relaxed structure and formation energy", "method": {"name": "r²SCAN", "program": "dft", "known_error": "On magnetic metals in our tests, it missed measured formation enthalpies by 0.08 eV per atom and volumes by 2% on average. Its competing phases and elements may have used any of our builds. Put on one zero, their energies agreed within 0.13 meV per atom in nine of ten, but about one magnetic run in fifty ended in another state."}, "notes": ["A learned potential took the relaxation's first steps, and DFT finished it. No distortion of lower symmetry was looked for, except any that an order of spins or orbitals brings, so the crystal may be unstable against one.", "The values with spin–orbit coupling rest on a further run, with no atom moved and the spins started along c. All the others leave it out.", "The hull is built from a list of measured and predicted phases of these elements, in the same method. Most of those were relaxed by a learned potential and then loosely by DFT, which in a few left the potential's cell as it was.", "In our tests the cohesive energies of 22 transition metals missed by 0.4 eV per atom on average, and a compound carries its elements' errors in proportion.", "The states at the Fermi level are averaged over about 0.1 eV.", "The formation energy is relative to ferromagnetic fcc Co (lower in r²SCAN than its usual form), fcc Pt and fcc Cu.", "Our list of phases has no other structure of this formula, so none was compared.", "r²SCAN puts the magnetic metals Cr, Fe and Co too low in energy beside many of their compounds, so one that has been made can seem unstable, most of all where that element is among its competing phases. In our tests, the formation energies of CoSb, Co₂P, Zr₂Co, HfCo₂, FeGe, FeSi and Cr₃Si lay about 0.1 to 0.2 eV per atom above measured ones, but those of Pt's alloys with Cr or Fe (CrPt₃, FePt, FePt₃ and Fe₃Pt) lay about as far below.", "r²SCAN can give a metal moments that are too large, or that the real one lacks, and can choose the wrong order."], "values": {"formation_energy_eV_per_atom": -0.088, "energy_above_hull_meV_per_atom": 60, "cohesive_energy_eV_per_atom": 4.86, "band_gap_eV": 0.0, "states_at_fermi_level_per_eV_per_atom": 0.54, "unenhanced_sommerfeld_coefficient_mJ_per_K2_per_mol_of_atoms": 1.26, "density_g_per_cm3": 13.89, "volume_Å3_per_atom": 12.65, "magnetic_order": "ferromagnetic", "kind_of_order_is_decided_in_this_method": true, "net_moment_μB_per_formula_unit": 2.17, "formation_energy_with_spin_orbit_eV_per_atom": -0.079, "band_gap_with_spin_orbit_eV": 0.0, "states_at_fermi_level_with_spin_orbit_per_eV_per_atom": 0.57, "dimensions_of_bonding": 3, "is_polar": false, "nearest_neighbours_Å": {"Co–Co": 2.47, "Cu–Cu": 2.5, "Co–Pt": 2.62}, "neighbours": {"Co": "8 Co (4 at 2.47 and 4 at 2.69 Å) and 4 Pt at 2.62 Å [cuboctahedron]", "Pt": "4 Co at 2.62 Å, 4 Cu at 2.65 Å and 4 Pt at 2.69 Å [cuboctahedron]", "Cu": "8 Cu (4 at 2.50 and 4 at 2.69 Å) and 4 Pt at 2.65 Å [cuboctahedron]"}, "shortest_distances_of_other_pairs_Å": {"Co–Cu": 3.65}, "lowest_mixture_of_other_formulas": [{"formula": "Co3Pt", "space_group": "P6_3/mmc", "share_of_atoms": 0.444, "formation_energy_eV_per_atom": -0.117, "structure_is_from": "the Materials Project"}, {"formula": "PtCu", "space_group": "R-3m", "share_of_atoms": 0.333, "formation_energy_eV_per_atom": -0.184, "structure_is_from": "the Materials Project"}, {"formula": "PtCu3", "space_group": "Pm-3m", "share_of_atoms": 0.222, "formation_energy_eV_per_atom": -0.158, "structure_is_from": "the Materials Project"}], "energy_above_that_mixture_meV_per_atom": 60}, "structure": {"origin_choice": 2, "cell": {"a": 2.691, "c": 10.488}, "sites": [["Co", "2c", 0.25, 0.25, 0.0752], ["Pt", "2c", 0.25, 0.25, 0.7526], ["Cu", "2c", 0.25, 0.25, 0.423]], "relaxed_in": "r²SCAN", "before_relaxation": {"source": "a calculated one from the Alexandria database", "space_group": "P4/nmm", "origin_choice": 2, "cell": {"a": 2.695, "c": 10.75}, "sites": [["Co", "2c", 0.25, 0.25, 0.0727], ["Pt", "2c", 0.25, 0.25, 0.7551], ["Cu", "2c", 0.25, 0.25, 0.421]]}}, "run_times": {"relaxation_and_ground_state": ["The learned potential PET-OMat, first guess at the structure, which DFT may not use (6 atoms): 8 s on 4 vCPUs (AMD EPYC).", "r²SCAN single point, 9 runs: from 9 s (6 atoms, 600 k-points, light settings) to 42 s (12 atoms, 288 k-points, spin-polarised, light settings) on 4 vCPUs (AMD EPYC), summing to 3.2 min.", "r²SCAN single point, 9 runs (spin-polarised): from 13 s (12 atoms, 648 k-points) to 61 s (24 atoms, 320 k-points) on 16 vCPUs (AMD EPYC), summing to 4.7 min.", "r²SCAN relaxation, 7 runs (spin-polarised): from 14 s (6 atoms, 1,296 k-points, 4 steps) to 1.8 min (24 atoms, 320 k-points, 7 steps) on 16 vCPUs (AMD EPYC), summing to 4.6 min.", "r²SCAN single point with band energies (6 atoms, 1,296 k-points, bands at 255 k-points, spin-polarised): 12 s on 16 vCPUs (AMD EPYC).", "r²SCAN single point with density of states (6 atoms, 363 k-points, 2,904-point k-mesh for the density of states, spin-polarised): 12 s on 16 vCPUs (AMD EPYC).", "r²SCAN+SOC single point with density of states (6 atoms, 363 k-points, 2,904-point k-mesh for the density of states): 16 s on 16 vCPUs (AMD EPYC).", "Together these used 2.9 vCPU-hours."]}}